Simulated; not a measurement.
{"formula": "V4OF11", "space_group": "P1", "property": "surface energy and band edges", "of": {"face": "(0 1 0)", "terminations": ["2 F, with V2F2 at 1.02 Å beneath it as cut", "2 F, with V2OF at 1.02 Å beneath it as cut"]}, "method": {"name": "r²SCAN+U (U = 1 eV on V) on a slab, with HSE06 for the band edges that are marked so", "program": "dft", "known_error": "Magnets with a gap are untested, and on ten faces of other crystals ionisation energies were on average 0.8 eV too low in r²SCAN and 0.4 eV off in HSE06, and up to 1.7 and 1.1 too low. No slab in those tests had a U."}, "notes": ["The slab was started in the crystal's magnetic order, and no other was tried at the face.", "The band edges are the crystal's own, and leave out the face's states in the gap, which either side may hold.", "The moments are sizes, for each element's outermost atoms, however deep those lie. Each is within a sphere whose radius is about 0.4 of its atom's shortest bond, so a change in that bond at the face changes the value by that alone.", "The cut breaks 10.7 V–F (1.90 to 1.96 Å) bonds per nm², for the two new faces together.", "The slab's two sides differ, so its energy and stress are their means, and any pair of numbers is in the order of the terminations.", "The slab is bare and stoichiometric. A learned potential (PET-OMat) chose its cut and starting positions, from which r²SCAN+U relaxed it, with its middle held. A reconstruction may have been missed.", "The remaining notes are on the crystal's structure and ground state.", "In our tests on five chlorides and bromides, the gap in r²SCAN with a U was up to 1.5 eV too narrow. We have tested no fluoride, whose gap may be several eV too narrow.", "r²SCAN+U can choose the wrong magnetic order, or give one to a crystal that really has none."], "caution": "Some of these results are doubtful; see the notes after them.", "structure": {"cell": {"a": 5.106, "b": 5.336, "c": 7.325, "alpha": 85.84, "beta": 89.45, "gamma": 89.97}, "sites": [["V", "1a", 0, 0, 0], ["V", "1a", 0.0016, 0.0005, 0.502], ["V", "1a", 0.5019, 0.5004, -0.0003], ["V", "1a", 0.5124, 0.5006, 0.4781], ["O", "1a", 0.589, 0.5004, 0.259], ["F", "1a", 0.1208, 0.0021, 0.7541], ["F", "1a", 0.19, 0.3098, 0.4484], ["F", "1a", 0.1886, 0.6907, 0.0507], ["F", "1a", 0.307, 0.8102, 0.4453], ["F", "1a", 0.3135, 0.195, 0.0575], ["F", "1a", 0.3997, 0.4986, 0.7393], ["F", "1a", 0.6859, 0.8058, 0.9397], ["F", "1a", 0.6967, 0.1936, 0.5599], ["F", "1a", 0.8086, 0.6924, 0.5577], ["F", "1a", 0.8103, 0.3082, 0.9456], ["F", "1a", 0.8816, 0.9976, 0.2482]], "relaxed_in": "r²SCAN+U (U = 1 eV on V)", "starting_structure": "a calculated one from the Materials Project", "slab": {"atoms": 48, "thickness_A": 16.0, "surface_cell": {"a": 5.11, "b": 7.32, "gamma": 90.5}}}, "values": {"mean_surface_energy_J_per_m2": 0.91, "ionisation_energy_eV": [7.28, 7.55], "electron_affinity_eV": [5.98, 6.25], "ionisation_energy_hse06_eV": [8.36, 8.64], "electron_affinity_hse06_eV": [5.58, 5.86], "filled_surface_states_above_valence_top_eV": 0.47, "mean_tensile_surface_stress_averaged_over_directions_N_per_m": 0.1, "outer_atoms_move_out_from_slab_middle_A": [{"F": {"least": 0.12, "greatest": 0.51}}, {"F": {"least": -0.04, "greatest": 0.65}}], "moment_within_spheres_of_topmost_atoms_μB": [{"V": 1.42}, {"V": {"least": 0.88, "greatest": 1.32}}], "their_moment_within_spheres_in_the_crystal_μB": [{"V": 1.54}, {"V": {"least": 0.89, "greatest": 1.46}}]}, "ground_state": {"method": "r²SCAN+U", "program": "dft", "energy_above_hull_meV_per_atom": 2, "magnetic_order": "ferromagnetic"}, "notes_on_the_results": {"notes": ["Relaxing moves F atoms by up to 1.3 Å, so the values are of a face that has rearranged, and may no longer end as it was cut.", "In HSE06 the crystal and the slab may have their open shells in different states, so its band edges are less sure.", "In the slab's middle, the orbitals that have a U started from the crystal's own filling. Near its faces they went on from a thinner slab's, which had started from that too. The free atoms were slightly shaken. Some or all of the outer V ions ended in another filling than the crystal's. The outer ions' other fillings weren't searched, and one may lie lower.", "Another cut of this face gives 0.94 J/m², as the mean of its two sides."]}, "run_times": {"this_property": ["The learned potential PET-OMat, first guess at the structure, which DFT may not use (16 atoms): 16 s on 4 vCPUs (AMD EPYC).", "The learned potential PET-OMat, screening and relaxations of candidate slabs, 3 runs (at most 96 atoms): from 2.0 min (1 face) to 12 min (13 faces) on 16 vCPUs (AMD EPYC), summing to 17 min.", "r²SCAN+U single point, 25 runs (spin-polarised): from 16 s (16 atoms, 4×4×4 k-mesh) to 47 min (48 atoms, 121 k-points, cell with vacuum) on 16 vCPUs, summing to 2.2 h.", "r²SCAN+U relaxation in a fixed cell, 12 runs (spin-polarised): from 35 s (16 atoms, 168 k-points, 6 steps) to 11 min (48 atoms, 20 k-points, cell with vacuum, 8 steps) on 16 vCPUs, summing to 34 min.", "r²SCAN+U single point with band energies, 3 runs (48 atoms, spin-polarised, cell with vacuum): from 84 s to 2.5 min (both of those: 24 k-points, bands at 29 k-points) on 16 vCPUs, summing to 6.0 min.", "r²SCAN+U single point with band energies (16 atoms, 32 k-points, bands at 1 k-point, spin-polarised): 43 s on 4 vCPUs (Intel Xeon).", "HSE06 single point with band energies (16 atoms, 32 k-points, bands at 1 k-point, spin-polarised): 85 s on 16 vCPUs (AMD EPYC).", "HSE06 single point, 3 runs (32 atoms, 12 k-points, spin-polarised, cell with vacuum): 63 to 78 min each on 16 vCPUs (Intel Xeon), summing to 3.5 h.", "Together these used 106 vCPU-hours.", "These runs were for 5 cuts of its faces together."]}}